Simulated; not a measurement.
{"material": "amorphous Ti₄₂N₃₆Zr₂₂", "nominal_atomic_percent": {"N": 36.0, "Ti": 42.0, "Zr": 22.0}, "how_its_cells_were_made": "The learned potential PET-MAD-S 1.6 cooled 6 melts of about 100 atoms (starting temperature 3200 to 3800 K) at 220 to 750 K/ps, with its pressure corrected to DFT's, to 45% of their starting temperature, and then to 300 K in a few ps. VASP, in r²SCAN at one k-point, without spin, then relaxed each glass's atoms and volume at 0 K. Springs keep nitrogen atoms from pairing while a cell is hot, so a real melt might lose that nitrogen as gas. So fast a quench leaves more disorder than a real glass has, and the composition may really crystallise or unmix.", "cell": "Number 3 of 4. One cell's values scatter about the glass's.", "atoms_in_the_cell": {"N": 36, "Ti": 42, "Zr": 22}, "structure": {"method": "A learned potential's quench, relaxed in r²SCAN by VASP.", "cubic_cell_side_angstrom": 11.105, "positions_angstrom": {"N": [[6.31, 0.11, 5.27], [9.24, 7.92, 9.62], [3.31, 7.48, 1.27], [4.83, 2.68, 5.04], [1.67, 1.12, 7.93], [10.41, 8.94, 3.37], [6.74, 1.28, 10.98], [9.33, 8.58, 6.7], [9.97, 10.8, 5.34], [4.51, 8.76, 5.36], [7.46, 6.53, 7.67], [1.03, 1.03, 2.23], [0.33, 2.84, 0.02], [0.4, 6.46, 6.97], [7.99, 10.31, 9.26], [1.69, 0.7, 4.83], [0.49, 6.72, 1.91], [7.02, 6.3, 10.74], [4.97, 11.08, 2.3], [1.98, 5.51, 10.43], [3.16, 3.7, 7.52], [3.97, 3.67, 1.19], [1.99, 7.7, 4.41], [9.04, 2.06, 9.11], [5.73, 4.51, 8.94], [3.68, 5.23, 3.45], [2.8, 9.6, 10.11], [6.14, 8.8, 0.94], [8.68, 0.75, 1.85], [10.77, 2.78, 5.54], [8.25, 4.54, 5.61], [4.42, 6.86, 7.72], [4.8, 0.96, 7.77], [7.52, 4.32, 2.84], [10.0, 5.45, 10.72], [10.45, 0.12, 0.07]], "Ti": [[6.9, 4.6, 7.24], [7.2, 2.85, 9.6], [0.25, 0.91, 6.22], [0.45, 5.65, 9.03], [6.21, 1.74, 6.47], [3.03, 5.44, 1.13], [3.64, 3.26, 3.31], [2.16, 7.66, 10.59], [10.43, 1.68, 1.49], [7.49, 6.01, 4.11], [6.91, 3.44, 4.57], [9.64, 9.94, 1.69], [3.39, 0.38, 9.3], [8.59, 0.74, 10.61], [6.98, 7.99, 2.57], [7.64, 2.61, 1.67], [9.72, 3.51, 10.3], [6.19, 0.16, 9.25], [8.12, 5.45, 1.18], [4.22, 8.62, 8.94], [0.97, 2.43, 3.93], [5.09, 10.32, 6.71], [8.59, 9.03, 4.73], [7.64, 8.33, 10.84], [1.28, 8.4, 2.54], [9.24, 10.7, 7.31], [10.71, 7.92, 8.2], [3.46, 5.5, 8.93], [9.9, 9.75, 9.96], [7.86, 8.57, 8.12], [5.54, 4.76, 2.44], [4.71, 2.88, 8.52], [2.01, 2.49, 1.21], [9.79, 7.1, 2.87], [8.62, 6.06, 9.43], [5.42, 4.52, 10.92], [10.52, 7.35, 0.13], [5.24, 7.0, 0.52], [0.14, 10.83, 3.67], [5.99, 6.55, 9.0], [5.53, 1.31, 3.77], [5.64, 9.79, 4.07]], "Zr": [[0.14, 4.72, 1.23], [4.25, 4.67, 5.78], [9.25, 6.3, 6.4], [4.1, 9.52, 0.93], [0.05, 8.44, 5.4], [3.15, 1.62, 6.35], [8.43, 0.85, 4.16], [1.99, 3.3, 9.5], [9.62, 3.95, 3.94], [2.56, 7.21, 6.67], [1.31, 10.59, 0.46], [2.62, 9.79, 5.16], [0.03, 1.25, 9.31], [6.88, 10.77, 1.5], [1.13, 4.29, 6.58], [1.56, 5.61, 3.84], [4.06, 7.33, 3.55], [9.15, 2.89, 7.05], [2.96, 0.38, 2.96], [5.91, 7.37, 6.15], [4.78, 1.74, 0.64], [1.51, 9.92, 8.24]]}}, "density": {"method": "The volume that VASP's r²SCAN gave after the learned potential's quench.", "known_error": "Against 31 measured amorphous metals it was 3% high on average, and its root-mean-square error in a change was 9%.", "g_per_cm3": 5.48}, "resistivity": {"method": "Calculated by the Kubo–Greenwood formula, in r²SCAN without spin, by our plane-wave PAW DFT code, at 500 eV on a shifted 3×3×3 mesh. The formula's delta function is broadened to a half-width of 0.1 eV at 1/e of its height. The conductivity is averaged over the axes. The structure is VASP's relaxed one, with no thermal motion, so the temperature enters only by the Fermi function. Spin–orbit coupling, localisation beyond the cell, and a real sample's impurities, voids and surfaces are left out.", "known_error": "It narrowly missed our bar on 93 measured amorphous metals with under 40% of Mn, Fe and Co. It was about 10% low on average, and the root-mean-square error of the logarithm was 26% (32% among films), against 53% for one constant. By a split made afterwards, the 71 that are based on transition metals give 21% against 28%, with 83% of clearly different pairs in the right order, where our bar is 85%. All ten that measure over 300 µΩ cm came out at 0.4 to 0.7 of that. Only one of the 93 held nitrogen, and none was a boride or phosphide of an early transition metal.", "at_300_k_microohm_cm": 237.0, "at_other_broadenings_microohm_cm": {"0.05 eV": 269.0, "0.2 eV": 233.0, "0.4 eV": 225.0}, "notes_on_the_results": {"cautions": ["The ten checked alloys that were calculated at over 200 µΩ cm came out at 0.5 to 1.4 of their measured values, and mostly too low."]}}, "density_of_states": {"method": "Our sums over the same levels, in r²SCAN without spin, by our plane-wave PAW DFT code, each broadened by exp(−x²/s²) with s = 0.15 eV, and counting both spins.", "known_error": "It wasn't checked against measurements. A measured Sommerfeld coefficient is larger than the bare one, by the electrons' coupling to vibrations and spins.", "at_the_fermi_level_per_ev_and_atom": 0.57}, "run_times": ["r²SCAN ground state and Kubo–Greenwood sums in our DFT code (100 atoms): 178 s on 16 vCPUs (AMD EPYC)."]}